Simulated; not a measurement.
{"formula": "Li11Co2O8", "space_group": "Pmm2", "property": "orbital make-up of the electronic states", "method": {"name": "r²SCAN+U (U = 2.3 eV on Co), with Löwdin's projections of the states", "program": "our DFT code", "known_error": "In our tests on eleven compounds of Cr to Ni, VASP's U, which acts on other orbitals than our DFT code's, gave the d states 1 to 9 points more of the valence edge, in one made the lowest empty state another band's, and moved the d states' centre up by up to 0.4 eV and the anion's p down by up to 0.6 in the five where those were compared, while another choice of orbitals often changes a share by 10 to 60% of itself."}, "notes": ["Our DFT code projects the states on free atoms' orbitals, made orthogonal by Löwdin's method, and our own script averages over energy, so counts and shares are approximate.", "A shell's centre is the mean energy of the middle 80% of its filled states, over all its element's atoms, and its marks are the means around their 10% and 90% points. Its count includes its share of the bonds, so a formally empty shell has one too.", "What a shell has below the lowest energy that is counted, as in the 2s bands of N, O and F, is left out, so its count can be short.", "Energies are from the valence-band top, and states are counted down to −12 eV. A shell may have gaps between its marks, so its centre is a mean and needn't be a level. Weight in a distant band can pull a mark far out, and the centre too.", "The U lowers the filled states of the shell that it acts on and raises the empty ones, so these figures depend on its size.", "The shares of the highest filled and the lowest empty state are means over any states that are degenerate with them. Those within 0.3 eV can differ, since a flatter band nearby can outweigh that state.", "The rest of the states lies in shells that aren't named, such as most elements' outer s, or in no orbital, as between the atoms. Most metals' empty p shells aren't projected on, so their neighbours' counts and shares take in part of that weight.", "The remaining notes are on the crystal's structure and ground state.", "In our tests on oxides, the gap in r²SCAN with a U missed measured ones by 0.5 eV on average, and was about as often too wide as too narrow.", "r²SCAN+U can choose the wrong magnetic order, or give one to a crystal that really has none."], "caution": "The crystal's structure or ground state is in some doubt; see the notes after the results.", "values": {"filled_shells": {"Co 3d": {"electrons_per_atom": 7.1, "centre_eV": -3.75, "lower_mark_eV": -6.9, "upper_mark_eV": -0.5}, "O 2p": {"electrons_per_atom": 5.4, "centre_eV": -2.84, "lower_mark_eV": -4.5, "upper_mark_eV": -1.2}}, "shares_within_0.3_eV_of_the_valence_band_top_percent": {"Co 3d": 65, "O 2p": 33, "the rest": 2}, "shares_within_0.3_eV_of_the_conduction_band_bottom_percent": {"Co 3d": 78, "O 2p": 20, "the rest": 2}, "shares_of_the_highest_filled_state_percent": {"Co 3d": 65, "O 2p": 33, "the rest": 2}, "shares_of_the_lowest_empty_state_percent": {"Co 3d": 79, "O 2p": 19, "the rest": 3}}, "structure": {"cell": {"a": 6.45, "b": 6.488, "c": 4.631}, "sites": [["Li", "1a", 0, 0, 0], ["Li", "1a", 0, 0, 0.4899], ["Li", "1d", 0.5, 0.5, 0.5997], ["Li", "4i", 0.2464, 0.297, 0.0383], ["Li", "4i", 0.2869, 0.2119, 0.5368], ["Co", "1b", 0, 0.5, 0.5458], ["Co", "1c", 0.5, 0, 0.0347], ["O", "2e", 0.2362, 0, 0.2564], ["O", "2f", 0.2494, 0.5, 0.3526], ["O", "2g", 0, 0.2447, 0.7535], ["O", "2h", 0.5, 0.2536, 0.8077]], "relaxed_in": "r²SCAN+U (U = 2.3 eV on Co)", "starting_structure": "a calculated one from the Open Quantum Materials Database"}, "ground_state": {"method": "r²SCAN+U", "program": "our DFT code", "energy_above_hull_meV_per_atom": 35, "magnetic_order": "antiferromagnetic", "kind_of_order_is_decided_in_this_method": false}, "notes_on_the_results": {"notes": ["The remaining notes are on the crystal's structure and ground state.", "The electrons with a U may settle in several states, and this is the lowest that a search found in this cell."]}, "run_times": {"this_property": ["Our DFT code, r²SCAN+U single point with density of states (42 atoms, 4×4×4 k-mesh, 9×9×9 k-mesh for the density of states, spin-polarised): 19 min on 16 vCPUs (Intel Xeon)."]}}